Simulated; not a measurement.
{"fragment": "AlHCl2", "formula": "AlHCl2", "face": "Al₃Sc(111)", "about": "Part of a network of reactions for the thermal atomic layer deposition of Al3Sc on itself. The slab was cut from the crystal at rev-vdW-DF2's lattice (a = 4.094 Å), and is 7.3 Å thick, with its lowest 50% of atoms held and Al and Sc outermost. In rev-vdW-DF2 it had the lowest surface energy of 9 endings of 5 low-index faces that aren't polar, each in its smallest cell, at chemical potentials midway between those of the film's equilibria with its two neighbouring solids. In rev-vdW-DF2's tests of this slab with Cl, CO and an adatom, a finer k-mesh than the energies' moved an energy of adsorption by up to 0.03 eV (2.3%), a wider cell (where the site was the same) by 0.04 eV (2.8%), and more held layers by 0.11 eV (7.6%), where the percentages are of those energies' mean size.", "method": "Plane-wave PAW DFT. rev-vdW-DF2 made the structures and vibrations, from starts that learned potentials proposed, and r²SCAN+rVV10, optB88-vdW and RPBE are single points on those structures. optB88-vdW is close kin to rev-vdW-DF2, so their agreement shows little, and RPBE has no dispersion, so it binds large fragments too weakly. A star marks what is adsorbed. Each fragment is alone in its cell on a clean face, where a film that grows is crowded and rough. Energies are electronic, with no zero-point energy unless they say so. The slab is Al48Sc16, with its lowest 32 atoms held, in a cell of 1.16 nm² by 25 Å, with a dipole correction. Its k-mesh is 2×2 shifted for structures and 3×3 shifted for energies, which are extrapolated from a Gaussian smearing of 0.2 eV. Each energy had a search for lower electronic states. rev-vdW-DF2's also tested for a magnet, and the other methods have spin only where it found one. Free molecules and solids were relaxed in rev-vdW-DF2 too, in cells and meshes of their own, and each method has one cutoff for them and the slab. Atoms count as bonded within 1.22 times the sum of their covalent radii plus 0.1 Å, and hollows of different stacking aren't told apart. Wavenumbers are with the slab held still, so by the reduced mass the stretch of a bond to one of its atoms is too low, by up to about half where that atom is much the lighter.", "search": "The learned potential PET-MAD relaxed 112 starts, which were made by docking it at random sites. It then tried 64 changes to the lowest. Another learned potential relaxed 144 more starts. DFT relaxed 5 of the proposed structures.", "known_errors": ["Against 9 binding energies of H, O and small molecules on Ru, Rh and Ir, derived from measurements, the mean absolute error was 0.33 eV (29% of the mean size) in rev-vdW-DF2, 0.49 (43%) in r²SCAN+rVV10, 0.33 (29%) in optB88-vdW and 0.29 (25%) in RPBE. In rev-vdW-DF2, all of them were too strong. RPBE's error is mostly that of NH₃ and two alkanes, which it binds too weakly or not at all. In rev-vdW-DF2, 7 differences between them of over 0.2 eV (0.61 on average) were 25% off, and 100% had the right sign. So rev-vdW-DF2 missed our pass mark (0.2 eV and 25%, with differences under 50% off and 85% right in sign). Trends between faces are barely tested. No measured case had a halogen, a precursor or a large ligand, or was on Mo or a compound.", "In all 26 whole reactions that were checked against tabulated enthalpies (of metal halides, carbonyls and RuO₄), all four methods put the way from the gaseous precursor to the film too far uphill, by a mean 1.6 to 1.9 eV a molecule (47% to 57% of the mean size). Their spread doesn't show this error, and how it's shared among the steps is unknown.", "A random 75 early fragments were searched again, about three times as hard and from another seed. In rev-vdW-DF2 that found a state over 0.1 eV lower (3% of a mean formation energy) in 6 of them, by at most 0.8 eV. The larger ones among them had had about 50 to 65 starts on PET-MAD, where later ones have 112."], "first_starts_that_became_something_else_on_PET-MAD": {"AlHCl* + Cl*": 8, "AlCl2* + H*": 5, "AlCl* + Cl* + H*": 3, "Al* + 2 Cl* + H*": 2}, "adsorption_energy_eV": {"reaction": "AlHCl2(g) → AlHCl2*", "rev-vdW-DF2": -1.71, "r²SCAN+rVV10": -1.79, "optB88-vdW": -1.73, "RPBE": -1.04, "range": "0.75 eV, 48% of their mean size (0.08 eV without RPBE)", "signs": "agree"}, "formation_energy_eV": {"reaction": "Al(solid) + 2 HCl(g) → AlHCl2* + 0.5 H2(g)", "rev-vdW-DF2": -3.37, "r²SCAN+rVV10": -3.46, "optB88-vdW": -3.64, "RPBE": -2.66, "range": "0.98 eV, 30% of their mean size (0.27 eV without RPBE)", "signs": "agree"}, "desorption": {"about": "Whole, by detailed balance with an ideal gas, assuming that every collision sticks with no barrier, on 15 sites a nm². It may react sooner. The adsorbate's atoms vibrate harmonically on a rigid slab, with imaginary modes and those under 50 cm⁻¹ raised to that, which understates the entropy of what is loosely bound.", "°C": [200, 300, 400], "rev-vdW-DF2_zero_point_change_on_adsorbing_eV": 0.03, "free_energy_of_adsorption_at_10_Pa_eV": {"rev-vdW-DF2": [-0.44, -0.19, 0.05], "r²SCAN+rVV10": [-0.52, -0.27, -0.03], "optB88-vdW": [-0.47, -0.22, 0.03], "RPBE": [0.23, 0.48, 0.72]}, "log10_rate_constant_per_s": {"rev-vdW-DF2": [-0.8, 2.2, 4.2], "r²SCAN+rVV10": [-1.7, 1.5, 3.6], "optB88-vdW": [-1.1, 2.0, 4.1], "RPBE": [6.3, 8.0, 9.2], "range": [8.0, 6.5, 5.6], "range_without_RPBE": [0.9, 0.7, 0.6]}}, "in_rev-vdW-DF2": {"bonded": "Al to 2 Al and 1 Sc; Cl to 1 Al; H to 1 Sc", "bonds_to_the_slab_Å": {"Al1–Al(s)": [2.7, 3.12], "Al1–Sc(s)": [2.82], "Cl2–Al(s)": [2.69], "H4–Sc(s)": [2.03]}, "own_bonds_Å": {"Al1–Cl2": 2.23, "Al1–Cl3": 2.12, "Al1–H4": 1.67}, "bader_charge_e": -0.64, "bader_charges_e": {"Al1": 1.75, "Cl2": -0.84, "Cl3": -0.81, "H4": -0.74}, "work_function_eV": {"clean": 4.43, "with_it": 5.1}, "d_band_centre_of_the_bonded_atoms_when_clean_eV": 1.95, "largest_move_of_a_slab_atom_Å": 0.12, "wavenumbers_cm-1": "34 47 64 84 107 166 209 371 500 518 1070 1501", "poses_and_their_eV_above_it_on_the_structures_mesh": [["Al to 2 Al and 1 Sc; Cl to 1 Al; H to 1 Sc", 0.0], ["Al to 2 Al and 1 Sc; Cl to 1 Sc; H to 1 Al", 0.06], ["Al to 2 Al and 1 Sc; Cl to 1 Al and 1 Sc; Cl to 1 Sc", 0.07]], "structure_Å": "Al1 0.00 0.00 2.21; Cl2 2.00 -0.81 2.75; Cl3 -0.75 1.26 3.74; H4 -0.98 -1.31 1.84; Sc(s) -0.97 -1.14 -0.18; Al(s) 1.94 -1.22 0.09; Al(s) 0.46 1.39 -0.06"}, "run_times": ["a search for a fragment's poses with the learned potential PET-MAD (68 atoms): 440 s on 16 vCPUs (AMD EPYC).", "relaxations with a learned potential, and not DFT (68 atoms): 16 s on one shared H100.", "rev-vdW-DF2 relaxation of a slab, 6 runs (64 to 68 atoms): 17 to 85 s each on 16 vCPUs (AMD EPYC, Intel Xeon).", "rev-vdW-DF2 single point on a slab, with a search for lower electronic states, 4 runs (64 to 68 atoms): 14 to 174 s each on 16 vCPUs (AMD EPYC).", "r²SCAN+rVV10 single point on a slab, with a search for lower electronic states, 2 runs (64 to 68 atoms): 59 to 120 s each on 16 vCPUs (AMD EPYC).", "optB88-vdW single point on a slab, with a search for lower electronic states, 2 runs (64 to 68 atoms): 23 to 38 s each on 16 vCPUs (AMD EPYC).", "RPBE single point on a slab, with a search for lower electronic states, 2 runs (64 to 68 atoms): 12 to 25 s each on 16 vCPUs (AMD EPYC).", "rev-vdW-DF2 force constants of an adsorbate by finite differences in the DFT code (68 atoms): 246 s on 16 vCPUs (AMD EPYC)."]}